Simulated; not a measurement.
{"formula": "Y3Ag3SnS8", "space_group": "R-3m", "property": "Mössbauer parameters", "of": {"nucleus": "119Sn"}, "method": {"name": "r²SCAN", "program": "dft", "known_error": "In our tests its isomer shifts missed 27 measured ones by 0.12 mm/s on average, and its splittings were typically a quarter off, and too large for tin(II)."}, "notes": ["The parameters are for atoms at rest. Velocities are for the γ ray of 23.87 keV. The splitting has the sign of eQVzz, for the excited level's tabulated quadrupole moment Q of −132 mb (Stone, IAEA, INDC(NDS)-0833, 2021).", "The isomer shift is against CaSnO₃ or SnO₂, from the density at the nucleus by a straight line that is fitted to the measured shifts of 27 sites. How well it ranks similar crystals hasn't been tested.", "Spin–orbit coupling is left out, which can move the gradients at and beside Sn. In our tests it moved some heavy elements' by next to nothing, and Bi's in Bi₂Se₃ by over half.", "The remaining notes are on the crystal's structure and ground state.", "r²SCAN puts Cu's and Ag's filled d levels too high, so such a compound's gap is typically 0.6 to 1.1 eV too narrow, and can close."], "structure": {"cell": {"a": 7.89, "c": 18.86}, "sites": [["Ag", "9d", 0.5, 0, 0.5], ["Y", "9e", 0.5, 0, 0], ["Sn", "3a", 0, 0, 0], ["S", "6c", 0, 0, 0.2554], ["S", "18h", 0.1564, 0.8436, 0.0779]], "relaxed_in": "r²SCAN", "starting_structure": "a calculated one from the Alexandria database"}, "values": {"sites": {"Sn": {"isomer_shift_mm_per_s": 1.14, "quadrupole_splitting_mm_per_s": 0.13, "Vzz_1e21_V_per_m2": -1.55, "asymmetry": 0, "Vzz_axis": "along c"}}}, "ground_state": {"method": "r²SCAN", "program": "dft", "energy_above_hull_meV_per_atom": 43, "magnetic_order": "none"}, "notes_on_the_results": {"notes": ["By Löwdin's projections, Sn's valence shell holds 1.17 s and 1.95 p electrons, of which the p orbital along the axis of Vzz holds 0.66 electrons, and the two across it 0.65 each on average. These counts move charge from anions to cations, so they compare only between sites with like neighbours, and to about 0.03 electron. In our tests an imbalance of under 0.2 electron followed the gradient poorly. In a few test crystals an s electron was worth about +3.6 mm/s of shift, and a p electron −0.4."]}, "run_times": {"this_property": ["r²SCAN single point with electric field gradients (15 atoms, 5×5×5 k-mesh): 12 s on 4 vCPUs (AMD EPYC).", "r²SCAN single point (15 atoms, 5×5×5 k-mesh): 30 s on 4 vCPUs (Intel Xeon).", "Together these used 2.8 vCPU-minutes."]}}